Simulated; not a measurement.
{"formula": "LaSb3Te6", "space_group": "P2_1/m", "property": "band gap under pressure", "method": {"name": "r²SCAN+rVV10, from cells of slightly less and more volume with the shape and atoms relaxed, at 0 K", "program": "dft", "known_error": "In our tests of r²SCAN on nine mostly stiff crystals without moments, the gap's dE/d ln V was on average 1.0 eV from the measured one and its dE/dP 7 meV per GPa, though a soft crystal's error per GPa can be many times that."}, "notes": ["Its molecules, chains or layers are only weakly bound to one another, so the modulus, and any slope per GPa, is rough.", "The slopes leave out spin–orbit coupling, which can change them.", "The remaining notes are on the crystal's structure and ground state.", "Without spin–orbit coupling, a narrow gap in r²SCAN+rVV10 of a compound of Sb, Te, Hg or Tl can be too wide as well as too narrow.", "With spin–orbit coupling a gap in r²SCAN+rVV10 is usually too narrow, so it needn't be nearer the real one than the gap without."], "caution": "Some of these results are doubtful; see the notes after them.", "values": {"gap_slope_with_pressure_meV_per_GPa": -19.3, "gap_slope_with_log_volume_eV": 0.54, "least_direct_gap_slope_with_log_volume_eV": -0.25, "hydrostatic_bulk_modulus_GPa": 28.0}, "structure": {"cell": {"a": 13.04, "b": 4.298, "c": 13.028, "beta": 109.71}, "sites": [["La", "2e", 0.1941, 0.25, 0.0425], ["Sb", "2e", 0.3466, 0.25, 0.4537], ["Sb", "2e", 0.6073, 0.25, 0.1432], ["Sb", "2e", 0.9508, 0.25, 0.6917], ["Te", "2e", 0.1286, 0.25, 0.476], ["Te", "2e", 0.2346, 0.25, 0.798], ["Te", "2e", 0.5659, 0.25, 0.3867], ["Te", "2e", 0.6013, 0.25, 0.9208], ["Te", "2e", 0.756, 0.25, 0.7456], ["Te", "2e", 0.9743, 0.25, 0.1141]], "relaxed_in": "r²SCAN+rVV10", "starting_structure": "a guess, made by putting other elements into a known structure and scaling its cell"}, "ground_state": {"method": "r²SCAN+rVV10", "program": "dft", "energy_above_hull_meV_per_atom": 33, "band_gap_eV": 0.61, "band_gap_with_spin_orbit_eV": 0.43, "magnetic_order": "none"}, "notes_on_the_results": {"notes": ["With 2% less and more volume (steps of 0.02 in ln V), and the shape and atoms relaxed, the pressure changes by +0.61 and −0.51 GPa, which is a bulk modulus of 28.0 GPa. Each 1% of volume changes a by 0.26%, b by 0.23% and c by 0.49%, and the angles too.", "The r²SCAN+rVV10 gap changes by −14 meV when squeezed and by +8 meV when stretched, so dE/d ln V is 0.54 eV and dE/dP is −19.3 meV per GPa. The two sides differ, so that slope is rough.", "The least direct gap changes by +4 meV when squeezed and by −5 meV when stretched, so its dE/d ln V is −0.25 eV and its dE/dP is 8.8 meV per GPa.", "A slope of under 1 eV in the volume is within the method's error, so even its sign is unsure.", "The remaining notes are on the crystal's structure and ground state.", "The ground state's band edges weren't searched for again with spin–orbit coupling, so its gap with that may be too wide."]}, "run_times": {"this_property": ["r²SCAN+rVV10 relaxation in a fixed cell, 9 runs (20 atoms, 56 k-points): from 35 s (4 steps) to 1.9 min (7 steps) on 16 vCPUs (Intel Xeon), summing to 10 min.", "r²SCAN+rVV10 single point with band energies, 3 runs (20 atoms, bands at 53 k-points): from 29 s (36 k-points) to 49 s (40 k-points) on 16 vCPUs (Intel Xeon), summing to 1.9 min.", "Together these used 3.3 vCPU-hours."]}}